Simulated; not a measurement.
{"formula": "Sc3CuSe", "space_group": "C2/m", "property": "magnetic ground state among collinear orders", "method": {"name": "r²SCAN", "program": "dft", "known_error": "On metals with no moment on V to Ni or in an f shell in our tests, it told rightly whether a magnet has a net moment or is an antiferromagnet in 4 of 7, gave moments to 7 of 18 that have no magnetic order, and made weak magnets' moments several times too large. Its competing phases and elements may have used any of our builds. Put on one zero, their energies agreed within 0.13 meV per atom in nine of ten, but about one magnetic run in fifty ended in another state."}, "notes": ["The moments are spins alone, and a site's is that within a sphere whose radius is about 0.4 of its atom's shortest bond.", "A label such as Sc1 counts that element's sites, in the structure's order.", "r²SCAN can give a metal moments that are too large, or that the real one lacks, and can choose the wrong order."], "caution": "Some of these results are doubtful; see the notes after them.", "structure": {"cell": {"a": 19.762, "b": 3.595, "c": 5.64, "beta": 98.09}, "sites": [["Sc", "4i", 0.0025, 0, 0.2529], ["Sc", "4i", 0.1929, 0, 0.1165], ["Sc", "4i", 0.3717, 0, 0.4294], ["Cu", "4i", 0.23, 0, 0.6237], ["Se", "4i", 0.4136, 0, 0.9617]], "relaxed_in": "r²SCAN", "starting_structure": "a calculated one from the Alexandria database"}, "values": {"magnetic_order": "antiferromagnetic", "kind_of_order_is_decided_in_this_method": true, "net_moment_μB_per_formula_unit": 0.0, "site_moments_μB": {"Sc1": [0.35, -0.35], "Sc2": [0.07, -0.07], "Sc3": [0.07, -0.07]}, "list_of_orders": [{"order": "the ground state's order (spins opposed in all of the Sc1–Sc1 pairs at 2.79 Å, none at 3.57 Å and all at 10.00 Å)", "energy_meV_per_magnetic_atom": -15.1}, {"order": "spins opposed in all of the Sc1–Sc1 pairs at 2.79 Å, none at 3.57 Å and none at 10.00 Å", "energy_meV_per_magnetic_atom": -8.9}, {"order": "spins opposed in all of the Sc1–Sc1 pairs at 2.79 Å, all at 3.57 Å and half at 10.00 Å", "energy_meV_per_magnetic_atom": -6.4}, {"order": "spins opposed in none of the Sc1–Sc1 pairs at 2.79 Å, none at 3.57 Å and all at 10.00 Å", "energy_meV_per_magnetic_atom": -4.8}, {"order": "parallel spins", "energy_meV_per_magnetic_atom": 0}]}, "ground_state": {"method": "r²SCAN", "program": "dft", "energy_above_hull_meV_per_atom": 82}, "notes_on_the_results": {"notes": ["By their coarse meshes of k-points, the list's energies can be several meV off.", "Spins are opposed in all of the Sc1–Sc1 pairs at 2.80 Å and in none at 2.84 Å. The spins form (001) layers 2.8 Å apart, two up and two down.", "This is the lowest state found from 13 collinear starts. The list's distances and energies, per magnetic atom, are from rougher runs with fewer k-points, on the structure relaxed from parallel spins. With the two compared states relaxed and with the full k-points, this state lies 17.8 meV per magnetic atom below parallel spins. The list leaves out further states, from +3.2 up. The atoms that count as magnetic here are 1/3 of the Sc."]}}